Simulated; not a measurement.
{"formula": "LaYRh4", "space_group": "F-43m", "property": "Bader charges", "method": {"name": "r²SCAN, with Bader's analysis of the density", "program": "our DFT code", "known_error": "In our tests on over 100 crystals, our DFT code's and VASP's mean charges of an element differed by 0.01 e in the median, and by about 0.3 e at most, in perchlorates, where our DFT code's match a calculation with all the electrons."}, "notes": ["A Bader charge is not an oxidation state: in a salt it's usually smaller, and in an alloy it also counts how the atoms share the space.", "Our own script averages the atoms' charges, and gives any maximum of the density on a bond between two like atoms of a non-metal or metalloid to those atoms.", "Electrons between the atoms, as in an electride, count as an atom's unless the density has a maximum there."], "structure": {"cell": {"a": 7.582}, "sites": [["La", "4a", 0, 0, 0], ["Y", "4c", 0.25, 0.25, 0.25], ["Rh", "16e", 0.6247, 0.6247, 0.6247]], "relaxed_in": "r²SCAN", "starting_structure": "a calculated one from the Alexandria database"}, "values": {"mean_charges_e": {"La": 1.33, "Y": 1.67, "Rh": -0.75}, "mean_basin_volumes_Å3": {"La": 19.5, "Y": 14.7, "Rh": 18.7}}, "ground_state": {"method": "r²SCAN", "program": "our DFT code", "energy_above_hull_meV_per_atom": 28, "magnetic_order": "none"}, "run_times": {"this_property": ["Our DFT code, r²SCAN single point with Bader charges (6 atoms, 9×9×9 k-mesh): 12 s on 4 vCPUs (AMD EPYC)."]}}